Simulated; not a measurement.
{"formula": "WCo3", "space_group": "I4/mmm", "property": "relaxed structure and formation energy", "method": {"name": "r²SCAN", "program": "dft", "known_error": "On magnetic metals in our tests, it missed measured formation enthalpies by 0.08 eV per atom and volumes by 2% on average. Its competing phases and elements may have used one too. Put on one zero, their energies agreed within 0.13 meV per atom in nine of ten, but about one magnetic run in fifty ended in another state."}, "notes": ["A learned potential took the relaxation's first steps, and DFT finished it. No distortion of lower symmetry was looked for, except any that an order of spins or orbitals brings, so the crystal may be unstable against one.", "The values with spin–orbit coupling rest on a further run, with no atom moved and the spins started along c. All the others leave it out.", "The hull is built from a list of measured and predicted phases of these elements, in the same method. Most of those were relaxed by a learned potential and then loosely by DFT, which in a few left the potential's cell as it was.", "In our tests the cohesive energies of 22 transition metals missed by 0.4 eV per atom on average, and a compound carries its elements' errors in proportion.", "The states at the Fermi level are averaged over about 0.1 eV.", "A label such as Co1 counts that element's sites, in the structure's order.", "The formation energy is relative to bcc W and ferromagnetic fcc Co (lower in r²SCAN than its usual form).", "r²SCAN puts the magnetic metals Cr, Fe and Co too low in energy beside many of their compounds, so one that has been made can seem unstable, most of all where that element is among its competing phases. In our tests, the formation energies of CoSb, Co₂P, Zr₂Co, HfCo₂, FeGe, FeSi and Cr₃Si lay about 0.1 to 0.2 eV per atom above measured ones, but those of Pt's alloys with Cr or Fe (CrPt₃, FePt, FePt₃ and Fe₃Pt) lay about as far below.", "r²SCAN can give a metal moments that are too large, or that the real one lacks, and can choose the wrong order."], "values": {"formation_energy_eV_per_atom": 0.14, "energy_above_hull_meV_per_atom": 140, "cohesive_energy_eV_per_atom": 5.4, "band_gap_eV": 0.0, "states_at_fermi_level_per_eV_per_atom": 0.53, "unenhanced_sommerfeld_coefficient_mJ_per_K2_per_mol_of_atoms": 1.25, "density_g_per_cm3": 13.05, "volume_Å3_per_atom": 11.47, "magnetic_order": "antiferromagnetic", "kind_of_order_is_decided_in_this_method": true, "net_moment_μB_per_formula_unit": 0.0, "formation_energy_with_spin_orbit_eV_per_atom": 0.145, "band_gap_with_spin_orbit_eV": 0.0, "states_at_fermi_level_with_spin_orbit_per_eV_per_atom": 0.56, "dimensions_of_bonding": 3, "is_polar": false, "nearest_neighbours_Å": {"Co–Co": 2.5, "W–Co": 2.51}, "neighbours": {"W": "12 Co (4 at 2.51 and 8 at 2.54 Å) [cuboctahedron]", "Co1": "8 Co (4 at 2.50 and 4 at 2.54 Å) and 4 W at 2.54 Å [cuboctahedron]", "Co2": "4 W at 2.51 Å and 8 Co (4 at 2.54 and 4 at 2.56 Å) [cuboctahedron]", "Co3": "8 Co (4 at 2.50 and 4 at 2.56 Å) and 4 W at 2.54 Å [cuboctahedron]"}, "shortest_distances_of_other_pairs_Å": {"W–W": 3.59}, "lowest_mixture_of_other_formulas": [{"formula": "Co", "share_of_atoms": 0.75}, {"formula": "W", "share_of_atoms": 0.25}], "energy_above_that_mixture_meV_per_atom": 140}, "measured": ["Measured on Co3W (P63/mmc): volume 11.69 Å³/atom (diffraction)."], "structure": {"cell": {"a": 3.592, "c": 14.222}, "sites": [["W", "4e", 0, 0, 0.1262], ["Co", "4c", 0, 0.5, 0], ["Co", "4d", 0, 0.5, 0.25], ["Co", "4e", 0, 0, 0.3779]], "relaxed_in": "r²SCAN", "before_relaxation": {"source": "a calculated one from the Alexandria database", "space_group": "I4/mmm", "cell": {"a": 3.603, "c": 14.381}, "sites": [["W", "4e", 0, 0, 0.1271], ["Co", "4c", 0, 0.5, 0], ["Co", "4d", 0, 0.5, 0.25], ["Co", "4e", 0, 0, 0.3778]]}}, "notes_on_the_results": {"notes": ["Another structure of this formula, a measured one (COD 1524836) in space group P6_3/mmc, lies 52 meV per atom below the crystal. That structure has a formation energy of 0.088 eV per atom and 11.5 Å³ per atom, and is listed with 8 atoms in its primitive cell. On its own mesh of k-points, that structure's gap is zero in r²SCAN."]}, "run_times": {"relaxation_and_ground_state": ["The learned potential PET-OMat, first guess at the structure, which DFT may not use (8 atoms): 7 s on 4 vCPUs (Intel Xeon).", "r²SCAN single point, 9 runs: from 10 s (8 atoms, 100 k-points, spin-polarised) to 47 s (8 atoms, 512 k-points, spin-polarised, light settings) on 4 vCPUs (AMD EPYC), summing to 3.6 min.", "r²SCAN single point, 6 runs (16 atoms, spin-polarised): from 14 s to 46 s (both of those: 256 k-points, light settings) on 16 vCPUs (AMD EPYC), summing to 2.5 min.", "r²SCAN relaxation, 2 runs (spin-polarised, 5 steps): 10 s (8 atoms, 512 k-points) and 23 s (16 atoms, 256 k-points) on 16 vCPUs (AMD EPYC).", "r²SCAN single point, 3 runs (spin-polarised, light settings): from 78 s (8 atoms, 512 k-points) to 1.9 min (16 atoms, 256 k-points) on 4 vCPUs (AMD EPYC), summing to 5.2 min.", "r²SCAN single point, 4 runs (16 atoms, spin-polarised, light settings): from 41 s (256 k-points) to 4.5 min (288 k-points) on 16 vCPUs (AMD EPYC), summing to 7.1 min.", "r²SCAN single point with band energies (16 atoms, 512 k-points, bands at 141 k-points, spin-polarised): 39 s on 16 vCPUs (AMD EPYC).", "r²SCAN single point with density of states (16 atoms, 98 k-points, 784-point k-mesh for the density of states, spin-polarised): 17 s on 16 vCPUs (AMD EPYC).", "r²SCAN+SOC single point with density of states (16 atoms, 98 k-points, 784-point k-mesh for the density of states): 5.4 min on 16 vCPUs (AMD EPYC).", "Together these used 5.0 vCPU-hours."]}}